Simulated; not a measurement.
{"formula": "CsAgO", "space_group": "I4/mmm", "property": "point defect", "of": {"defect": "Sr on Ag's site"}, "method": {"name": "HSE06 supercell at one k-point, with the atoms held where r²SCAN+rVV10 left them after a search in PBEsol, and corrected for its size", "program": "VASP 6.6.1, with our DFT code for the band gap and the permittivities, and pydefect 0.10.1 for the correction"}, "notes": ["Charges from +1 to −1 were calculated, in a supercell of 48 atoms whose images lie 11.8 Å apart. There, at one mean-value k-point, away from Γ, VASP relaxed nine defect structures with PBEsol, and then, with r²SCAN+rVV10, the best at each charge that the defect held. A relaxation stops, often at its first step in the second functional, once it is predicted to gain under 4 meV more in the first or 8 meV in the second, and that gain is counted. One that runs out of steps may have up to 50 meV left. The size correction (after Kumagai and Oba) uses a static permittivity of 6.4 to 7.0 by axis.", "Only the nearest neighbours are listed, so longer bonds may be left out.", "The remaining notes are on the crystal's structure and ground state.", "A measured crystal that otherwise matches it is reported with a distortion to a lower symmetry, which the calculated one lacks.", "r²SCAN+rVV10 puts Cu's and Ag's filled d levels too high, so such a compound's gap is typically 0.8 to 1.5 eV too narrow, and can close."], "caution": "Some of these results are doubtful; see the notes after them.", "structure": {"cell": {"a": 10.131, "c": 6.129}, "sites": [["Cs", "8i", 0.3036, 0, 0], ["Ag", "8h", 0.3572, 0.3572, 0], ["O", "8j", 0.2144, 0.5, 0]], "relaxed_in": "r²SCAN+rVV10", "starting_structure": "a measured one from the Crystallography Open Database"}, "values": {"host_band_gap_eV": 2.75, "stable_charges": [1, 0], "transition_levels": [{"charges": "+1/0", "above_valence_band_eV": 2.33, "below_conduction_band_eV": 0.42}]}, "ground_state": {"method": "r²SCAN+rVV10", "program": "our DFT code", "energy_above_hull_meV_per_atom": 0, "magnetic_order": "none"}, "notes_on_the_results": {"notes": ["VASP then ran HSE06 on three of the defect's structures and on the perfect cell, with the atoms held. Those are the states that were stable in r²SCAN or might become so, and the hybrid hasn't tested any other charge. The valence-band top is the perfect cell's highest level, moved by r²SCAN's step from its k-point to the true top, and the gap of 2.7 eV is HSE06's by our DFT code.", "As the Fermi level rises through the gap, the defect's charge goes from +1 to 0. (+1/0) lies 2.33 eV above the valence-band top and 0.42 eV below the conduction-band bottom. No negative state was found to be stable in the gap (though the crossing (0/−1) lies only 0.24 eV inside the conduction band).", "Counting from the valence-band top, the study from r²SCAN+rVV10's energies, in the same gap, has (+1/0) at 2.21 eV.", "At a charge of +1, it has 2 O at 2.25 Å, where Ag had 2 O at 2.05 Å, and lies 0.9 Å off the site. At a charge of 0, with one unpaired electron, it has 2 O at 2.29 Å, where Ag had 2 O at 2.05 Å, and lies 0.8 Å off the site.", "At a charge of −1 the extra electrons spread widely from each of the search's usual starting structures that settled in PBEsol, whose conduction band lies too low. So two distorted starting structures were relaxed again at a k-point where that band lies 0.71 eV higher. None gave a settled structure with those electrons localised in the gap. A DX centre isn't ruled out.", "HSE06 often makes so wide a gap too narrow, by a few tenths of an eV or, in the widest, by over 2 eV, so levels may lie further from one edge or both than is given, and one just inside the true gap may be missed.", "The remaining notes are on the crystal's structure and ground state.", "The crystal's relaxation began in space group I4/m with 12 atoms in the primitive cell, and ended within 0.03 Å of the higher symmetry of space group I4/mmm.", "Learned potentials relaxed some other structures of this formula and put them higher, and DFT didn't calculate them, so one may still be lower."], "on_the_method": {"known_error": "Twenty donors' levels were 0.13 eV from measured ones on average, but the eight deeper than 0.1 eV were 0.3 off and the worst 1.2."}}, "run_times": {"this_property": ["Our DFT code, r²SCAN single point, 2 runs (12 atoms): 8 s (32 k-points) and 17 s (160 k-points) on 4 vCPUs (AMD EPYC).", "Our DFT code, r²SCAN single point with band energies, 2 runs (12 atoms, 32 k-points): 7 s (bands at 3 k-points) and 16 s (bands at 34 k-points) on 4 vCPUs (AMD EPYC).", "Our DFT code, HSE06 single point (12 atoms, 45 k-points): 41 s on 16 vCPUs (AMD EPYC).", "Our DFT code, r²SCAN single point with band energies (12 atoms, 81 k-points, bands at 4 k-points): 13 s on 4 vCPUs (AMD EPYC).", "Our DFT code, r²SCAN DFPT Γ-point phonons, permittivity and Born charges with their ground state (12 atoms, 45 k-points, further k-points of its own for the field's response): 34 s on 16 vCPUs (AMD EPYC).", "pydefect, finite-size charge corrections, 10 runs: 2 to 3 s each on 4 vCPUs, summing to 21 s.", "Its runs, timed or not, include those on the perfect crystal, and the semilocal search for the defect's structures."]}}